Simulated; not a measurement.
{"formula": "ScNb3Mn8", "space_group": "Cm", "property": "magnetic ground state among collinear orders", "method": {"name": "r²SCAN", "program": "dft", "known_error": "On metals of V to Ni other than oxides and halides in our tests, it told rightly whether a magnet has a net moment or is an antiferromagnet in 82 of 96, made strong magnets' net moments 14% too large on average, and gave moments to 13 of 22 that have no magnetic order. Its competing phases and elements may have used any of our builds. Put on one zero, their energies agreed within 0.13 meV per atom in nine of ten, but about one magnetic run in fifty ended in another state."}, "notes": ["The moments are spins alone, and a site's is that within a sphere whose radius is about 0.4 of its atom's shortest bond.", "A label such as Nb1 counts that element's sites, in the structure's order.", "Plain r²SCAN's moments in the antiferromagnetic metals that we tested were about right where the measured ones are large, but 1 to 2 μB too high where those are about 2 μB or less. Plain r²SCAN also gives moments, small or large, to many metals that have no magnetic order.", "r²SCAN's large moments on Mn made several metals' volumes over 5% too large in our tests."], "caution": "Some of these results are doubtful; see the notes after them.", "values": {"magnetic_order": "antiferromagnetic", "kind_of_order_is_decided_in_this_method": true, "net_moment_μB_per_formula_unit": 0.0, "site_moments_μB": {"Sc": [0.13, -0.13], "Nb1": [0.4, -0.4], "Nb3": [0.16, -0.16], "Nb2": [0.39, -0.39], "Mn3": [2.96, -2.96], "Mn2": [3.15, -3.15], "Mn6": [3.08, -3.08], "Mn1": [3.11, -3.11], "Mn5": [2.99, -2.99], "Mn4": [3.06, -3.06]}, "list_of_orders": [{"order": "spins opposed in all of the Mn–Mn pairs at 2.48 Å, 5/6 at 2.52 Å and 2/3 of the Mn–Nb pairs at 2.85 Å (0.3 μB on only 2/3 of the Nb)", "energy_meV_per_magnetic_atom": -33}, {"order": "spins opposed in all of the Mn–Mn pairs at 2.48 Å, half at 2.52 Å, all of the Mn–Nb pairs at 2.82 Å and all at 2.85 Å (0.7 to 1.0 μB on Nb)", "energy_meV_per_magnetic_atom": 0}, {"order": "spins opposed in 5/6 of the Mn–Mn pairs at 2.48 Å, 7/12 at 2.52 Å and 2/3 of the Mn–Nb pairs at 2.85 Å (0.2 to 0.7 μB on only 2/3 of the Nb)", "energy_meV_per_magnetic_atom": 10.6}]}, "structure": {"cell": {"a": 8.691, "b": 5.146, "c": 8.105, "beta": 90.3}, "sites": [["Sc", "2a", 0, 0, 0], ["Nb", "2a", 0.0129, 0, 0.3701], ["Nb", "2a", 0.3193, 0, 0.8546], ["Nb", "2a", 0.3268, 0, 0.5047], ["Mn", "2a", 0.4895, 0, 0.1943], ["Mn", "2a", 0.6578, 0, 0.9335], ["Mn", "2a", 0.6698, 0, 0.4344], ["Mn", "2a", 0.8358, 0, 0.6851], ["Mn", "4b", 0.0756, 0.2474, 0.6797], ["Mn", "4b", 0.2523, 0.2467, 0.1826]], "relaxed_in": "r²SCAN", "starting_structure": "a calculated one from the Alexandria database"}, "ground_state": {"method": "r²SCAN", "program": "dft", "energy_above_hull_meV_per_atom": 7}, "notes_on_the_results": {"notes": ["By their coarse meshes of k-points, the list's energies can be several meV off.", "The crystal's relaxation began in space group P3m1 with 12 atoms in the primitive cell, and didn't keep that symmetry.", "Spins are opposed in all of the Mn1–Mn6 pairs at 2.42 Å and in all of the Mn4–Mn5 pairs at 2.44 Å.", "This is the lowest state found from 50 collinear starts. The list's distances and energies, per Mn, are from rougher runs with fewer k-points, on the structure relaxed from parallel spins. The order that ends lowest has all of Mn–Mn at 2.48 Å, 5/6 at 2.52 Å, 1/3 of Mn–Nb at 2.82 Å and 2/3 at 2.85 Å opposed. With the two compared states relaxed and with the full k-points, this state lies 88 meV per Mn below the state that parallel spins led to. Some spins of a parallel start turned over by themselves, so there is no relaxed parallel state to compare with. The list leaves out further states, from +24 up.", "By our own fit to the orders' energies, the couplings compete. So a non-collinear order, which this search leaves out, may be lower.", "This order ends lower than any in the list, after a relaxation that strains the crystal by up to 2.3% and shifts atoms by up to 0.16 Å."]}}